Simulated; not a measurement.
{"formula": "Sc7Mg2Co2", "space_group": "Imm2", "property": "relaxed structure and formation energy", "method": {"name": "r²SCAN", "program": "dft", "known_error": "On magnetic metals in our tests, it missed measured formation enthalpies by 0.08 eV per atom and volumes by 2% on average. Its competing phases and elements may have used any of our builds. Put on one zero, their energies agreed within 0.13 meV per atom in nine of ten, but about one magnetic run in fifty ended in another state."}, "notes": ["A learned potential took the relaxation's first steps, and DFT finished it. No distortion of lower symmetry was looked for, except any that an order of spins or orbitals brings, so the crystal may be unstable against one.", "The hull is built from a list of measured and predicted phases of these elements, in the same method. Most of those were relaxed by a learned potential and then loosely by DFT, which in a few left the potential's cell as it was.", "In our tests the cohesive energies of 22 transition metals missed by 0.4 eV per atom on average, and a compound carries its elements' errors in proportion.", "The states at the Fermi level are averaged over about 0.1 eV.", "A label such as Sc1 counts that element's sites, in the structure's order.", "The formation energy is relative to hcp Sc (ferromagnetic in r²SCAN, unlike the real metal; the moments lower that metal by about 40 meV per Sc atom), hcp Mg and ferromagnetic fcc Co (lower in r²SCAN than its usual form).", "Our list of phases has no other structure of this formula, so none was compared.", "r²SCAN puts the magnetic metals Cr, Fe and Co too low in energy beside many of their compounds, so one that has been made can seem unstable, most of all where that element is among its competing phases. In our tests, the formation energies of CoSb, Co₂P, Zr₂Co, HfCo₂, FeGe, FeSi and Cr₃Si lay about 0.1 to 0.2 eV per atom above measured ones, but those of Pt's alloys with Cr or Fe (CrPt₃, FePt, FePt₃ and Fe₃Pt) lay about as far below.", "r²SCAN can give a metal moments that are too large, or that the real one lacks, and can choose the wrong order."], "values": {"formation_energy_eV_per_atom": -0.045, "energy_above_hull_meV_per_atom": 121, "cohesive_energy_eV_per_atom": 3.78, "band_gap_eV": 0.0, "states_at_fermi_level_per_eV_per_atom": 0.8, "unenhanced_sommerfeld_coefficient_mJ_per_K2_per_mol_of_atoms": 1.89, "density_g_per_cm3": 3.31, "volume_Å3_per_atom": 21.92, "magnetic_order": "ferrimagnetic", "kind_of_order_is_decided_in_this_method": true, "net_moment_μB_per_formula_unit": 0.21, "dimensions_of_bonding": 3, "is_polar": true, "nearest_neighbours_Å": {"Sc–Co": 2.54, "Sc–Mg": 3.06}, "neighbours": {"Sc1": "2 Co at 2.85 Å (169° apart), 10 Sc (2 at 3.20, 4 at 3.40 and 4 at 3.53 Å) and 3 Mg (1 at 3.66 and 2 at 3.80 Å)", "Sc2": "2 Co at 2.61 Å (75° apart), 8 Sc at 3.12 to 3.49 Å and 3 Mg (1 at 3.16 and 2 at 3.39 Å)", "Sc3": "2 Co at 2.54 Å (78° apart), 1 Mg at 3.06 Å and 9 Sc at 3.12 to 3.46 Å", "Sc4": "2 Co at 2.54 Å (78° apart), 2 Mg at 3.17 Å and 9 Sc at 3.20 to 3.53 Å", "Mg1": "7 Sc (2 at 3.16, 4 at 3.17 and 1 at 3.66 Å) and 4 Mg (2 at 3.19 and 2 at 3.20 Å)", "Mg2": "8 Sc (2 at 3.06, 4 at 3.39 and 2 at 3.80 Å) and 4 Mg (2 at 3.19 and 2 at 3.20 Å) [anticuboctahedron]", "Co": "7 Sc (4 at 2.54, 2 at 2.61 and 1 at 2.85 Å)"}, "shortest_distances_of_other_pairs_Å": {"Co–Co": 3.2}, "lowest_mixture_of_other_formulas": [{"formula": "Sc2MgCo", "space_group": "P4/mmm", "share_of_atoms": 0.727, "formation_energy_eV_per_atom": -0.228, "structure_is_by_analogy": true}, {"formula": "Sc", "share_of_atoms": 0.273}], "energy_above_that_mixture_meV_per_atom": 121}, "structure": {"cell": {"a": 3.198, "b": 15.284, "c": 9.868}, "sites": [["Sc", "2a", 0, 0, 0], ["Sc", "4d", 0, 0.1792, 0.4698], ["Sc", "4d", 0, 0.3372, 0.6697], ["Sc", "4d", 0, 0.3503, 0.2812], ["Mg", "2a", 0, 0, 0.6287], ["Mg", "2b", 0, 0.5, 0.8493], ["Co", "4d", 0, 0.1856, 0.9734]], "relaxed_in": "r²SCAN", "before_relaxation": {"source": "a calculated one from the Alexandria database", "space_group": "Imm2", "cell": {"a": 3.226, "b": 15.335, "c": 9.683}, "sites": [["Sc", "2a", 0, 0, 0], ["Sc", "4d", 0, 0.1778, 0.4672], ["Sc", "4d", 0, 0.3355, 0.6673], ["Sc", "4d", 0, 0.3496, 0.2808], ["Mg", "2a", 0, 0, 0.6329], ["Mg", "2b", 0, 0.5, 0.8448], ["Co", "4d", 0, 0.1888, 0.9717]]}}, "run_times": {"relaxation_and_ground_state": ["The learned potential PET-OMat, first guess at the structure, which DFT may not use (11 atoms): 8 s on 4 vCPUs (Intel Xeon).", "r²SCAN single point, 2 runs (11 atoms): 23 s (192 k-points, light settings) and 41 s (40 k-points, spin-polarised) on 4 vCPUs (AMD EPYC).", "r²SCAN single point, 12 runs (spin-polarised): from 22 s (11 atoms, 192 k-points, light settings) to 3.8 min (22 atoms, 192 k-points) on 16 vCPUs (AMD EPYC), summing to 20 min.", "r²SCAN relaxation (11 atoms, 192 k-points, spin-polarised, 7 steps): 84 s on 16 vCPUs (AMD EPYC).", "r²SCAN single point with band energies (11 atoms, 384 k-points, bands at 176 k-points, spin-polarised): 91 s on 16 vCPUs (Intel Xeon).", "Together these used 6.3 vCPU-hours."]}}